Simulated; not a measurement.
{"formula": "Rb2Li2SiO4", "space_group": "P-1", "property": "lattice thermal conductivity", "of": {"temperature_K": 300}, "method": {"name": "the phonons' Boltzmann equation with three-phonon, four-phonon and isotope scattering, and wave-like tunnelling between branches, on forces from r²SCAN", "program": "The DFT code, phono3py 4.13 and FourPhonon 1.3, with our own scripts for the force constants", "known_error": "In our test of r²SCAN near 300 K on 44 crystals that are bonded in three dimensions, it lay typically 13% above single crystals' measured values and 50% above polycrystals', and one in ten was off by a factor of 2."}, "notes": ["The crystal is taken as perfectly ordered, and any mixing of its elements on one kind of site, as in a solid solution, would usually lower the conductivity, and greatly if their masses differ widely.", "The conductivity is a mean over directions, for the perfect lattice as it is at 0 K, whether or not that survives to this temperature.", "The force constants were fitted to the forces in 142 randomly displaced supercells, with Born charges found by perturbation theory with r²SCAN.", "The strongest bonds set the cubic forces' share, which says little of a loosely held atom.", "The carriers' medians are weighted by the heat that each mode carries, and that of the free path needn't be the product of the other two. These medians follow whichever modes still carry the heat, so more scattering can raise them.", "Branches are counted from the lowest at each wavevector.", "The phonons' mesh has 405 wavevectors, and a listed mode's share of the heat is that of all its equivalent wavevectors together. The modes nearest Γ also stand for the longer waves that the mesh misses, so their shares, and those of the lowest frequencies, depend on the mesh.", "Tunnelling between branches is in the conductivity, and is left out of the shares of the heat and of the medians.", "An element's sites are numbered in the order in which the structure lists them.", "Wavevectors q are in the reciprocal axes of the conventional cell.", "The remaining notes are on the crystal's structure and ground state.", "The gap in r²SCAN is typically 20 to 30% too narrow, by our tests."], "structure": {"cell": {"a": 5.458, "b": 5.634, "c": 8.672, "alpha": 83.65, "beta": 74.92, "gamma": 85.94}, "sites": [["Rb", "2i", 0.025, 0.1521, 0.2651], ["Rb", "2i", 0.2911, 0.7256, 0.0205], ["Li", "2i", 0.1971, 0.593, 0.4197], ["Li", "2i", 0.4287, 0.1857, 0.4387], ["Si", "2i", 0.3535, 0.3137, 0.72], ["O", "2i", 0.1398, 0.3581, 0.6128], ["O", "2i", 0.2298, 0.2057, 0.9023], ["O", "2i", 0.4196, 0.8663, 0.3807], ["O", "2i", 0.4994, 0.5598, 0.7191]], "relaxed_in": "r²SCAN", "starting_structure": "a calculated one from the Materials Project"}, "values": {"conductivity_W_per_m_K": 1.3, "conductivity_by_axis_W_per_m_K": {"a": 1.5, "b": 1.4, "c": 1.1}, "principal_conductivities_W_per_m_K": [1.0, 1.4, 1.6], "isotopically_pure_conductivity_W_per_m_K": 1.3, "conductivity_in_100_nm_grains_W_per_m_K": 1.1, "conductivity_by_axis_within_one_100_nm_grain_W_per_m_K": {"a": 1.3, "b": 1.2, "c": 0.94}, "frequency_below_which_heat_is_carried_in_100_nm_grains_cm-1": {"50%": 50, "90%": 364}, "percent_of_heat_by_the_lowest_three_branches_in_100_nm_grains": 55, "lattice_thermal_diffusivity_mm2_per_s": 0.62, "isochoric_heat_capacity_MJ_per_m3_K": 2.16, "heat_carriers": {"median_free_path_nm": 12, "median_speed_km_per_s": 2.5, "median_lifetime_ps": 5.1, "percent_of_heat_capacity_that_carries_half_the_heat": 0.52}, "frequency_below_which_heat_is_carried_cm-1": {"50%": 46, "90%": 236}, "percent_of_heat_by_frequency_cm-1": {"0 to 100": 74, "100 to 200": 13, "200 to 300": 4, "300 to 400": 2, "400 to 500": 2, "500 to 600": 2, "over 600": 4}, "percent_of_heat_by_branch": {"1": 17, "2": 23, "3": 23, "4": 2, "5": 1, "6": 1, "7 to 54": 33}, "modes_that_carry_the_most_heat": [{"branch": 3, "at": "q = (0, 1/9, 0)", "equivalent_wavevectors": 2, "frequency_cm-1": 35, "speed_km_per_s": 4.8, "lifetime_ps": 16, "percent_of_heat": 4.8}, {"branch": 3, "at": "q = (1/9, 0, 0)", "equivalent_wavevectors": 2, "frequency_cm-1": 37, "speed_km_per_s": 5.0, "lifetime_ps": 13, "percent_of_heat": 4.5}, {"branch": 3, "at": "q = (1/9, 0, 1/5)", "equivalent_wavevectors": 2, "frequency_cm-1": 50, "speed_km_per_s": 4.9, "lifetime_ps": 9.0, "percent_of_heat": 3.2}, {"branch": 2, "at": "q = (0, 0, 1/5)", "equivalent_wavevectors": 2, "frequency_cm-1": 24, "speed_km_per_s": 3.0, "lifetime_ps": 17, "percent_of_heat": 2.4}, {"branch": 1, "at": "q = (1/9, 0, 0)", "equivalent_wavevectors": 2, "frequency_cm-1": 15, "speed_km_per_s": 2.8, "lifetime_ps": 21, "percent_of_heat": 2.2}, {"branch": 2, "at": "q = (0, 1/9, 0)", "equivalent_wavevectors": 2, "frequency_cm-1": 19, "speed_km_per_s": 3.0, "lifetime_ps": 19, "percent_of_heat": 2.2}, {"branch": 3, "at": "q = (1/9, 1/9, 1/5)", "equivalent_wavevectors": 2, "frequency_cm-1": 47, "speed_km_per_s": 4.1, "lifetime_ps": 9.2, "percent_of_heat": 2.0}, {"branch": 3, "at": "q = (0, 0, 1/5)", "equivalent_wavevectors": 2, "frequency_cm-1": 32, "speed_km_per_s": 4.0, "lifetime_ps": 7.2, "percent_of_heat": 1.8}], "heat_capacity_weighted_anharmonic_linewidth_percent_of_frequency": 3.9, "cubic_forces_at_classical_thermal_displacements_percent_of_harmonic": 18, "four_phonon_percent_of_heat_carrying_phonons_scattering": 14, "tunnelling_percent_of_conductivity": 23}, "ground_state": {"method": "r²SCAN", "program": "dft", "energy_above_hull_meV_per_atom": 0, "magnetic_order": "none"}, "notes_on_the_results": {"notes": ["The direction of the lowest principal value lies 9° from the normal to a and b.", "The conductivity would be 15% higher without four-phonon scattering, and unchanged in the relaxation-time approximation.", "Our own correction for the longest sound waves, which phono3py's mesh samples poorly, gives 13% of the conductivity.", "The grains' walls are taken to scatter every phonon. The conductivity in grains includes 0.30 W/(m K) of tunnelling, which was calculated again with the walls' scattering added to the modes' widths. The values by axis within one grain include tunnelling.", "Tunnelling isn't calculated again for the mean values without four-phonon scattering and with one isotope of each element, but is held at 0.30 W/(m K).", "By the fitted force constants, the lowest optical mode at Γ is 62 cm⁻¹, with 98% of its kinetic energy on Rb (94% on Rb1); and the lowest mode of the waves that double the cell, at q = (1/2, 1/2, 0), is 34 cm⁻¹, with 78% of its kinetic energy on Rb (67% on Rb2 and 11% on Rb1) and 18% on O (12% on O2). Under 40 cm⁻¹ the fit can be off by tens of cm⁻¹, and can hide a weak instability. A mode can be low because its atoms are heavy, so these shares needn't show which atom is held most loosely.", "A separate calculation of its harmonic spectrum, by frozen waves, found no imaginary mode at its own wavevectors."]}, "run_times": {"this_property": ["Drawing of randomly displaced supercells: 3 s on 4 vCPUs (Intel Xeon).", "r²SCAN single point, 65 runs: from 7 s (54 atoms, 4 k-points) to 84 s (90 atoms, 4 k-points) on 4 vCPUs, summing to 22 min.", "r²SCAN single point, 81 runs: from 6 s (72 atoms, 4 k-points) to 19 s (90 atoms, 6 k-points) on 16 vCPUs, summing to 16 min.", "r²SCAN DFPT permittivity and Born charges with their ground state (18 atoms, 36 k-points, further k-points of its own for the field's response): 27 s on 16 vCPUs (Intel Xeon).", "phono3py and FourPhonon, phonon Boltzmann transport with three-phonon scattering and randomly sampled four-phonon processes, after a fit of force constants to given forces (18 atoms, 405 three-phonon q-points): 12 min on 16 vCPUs (AMD EPYC).", "Together these used 9.1 vCPU-hours."]}}